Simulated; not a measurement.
{"formula": "NiAu2InO6", "space_group": "C2/c", "property": "relaxed structure and formation energy", "method": {"name": "r²SCAN+U (U = 2.4 eV on Ni)", "program": "our DFT code", "known_error": "On oxides and halides with a U in our tests, it missed measured formation enthalpies by 0.03 eV per atom and volumes by 1% on average. Its competing phases and elements may have used any of our builds. Put on one zero, their energies agreed within 0.13 meV per atom in nine of ten, but about one magnetic run in fifty ended in another state."}, "notes": ["A learned potential took the relaxation's first steps, and DFT finished it. No distortion of lower symmetry was looked for, except any that an order of spins or orbitals brings, so the crystal may be unstable against one.", "The values with spin–orbit coupling rest on a further run, with no atom moved and the spins started along c. All the others leave it out. In our tests on six compounds, our DFT code and VASP differed by 0.01 eV per atom on average in the coupling's effect on the formation energy.", "The hull is built from a list of measured and predicted phases of these elements, in the same method. Most of those were relaxed by a learned potential and then loosely by DFT, which in a few left the potential's cell as it was.", "The energies of the metals with a U, and of O₂, F₂ and Cl₂, each have a shift that is fitted to measured formation enthalpies.", "A label such as O1 counts that element's sites, in the structure's order.", "Our list of phases has no other structure of this formula, so none was compared.", "Its gap is called direct or indirect in the zone of the magnetic cell, which is twice as large as the crystal's primitive cell and folds its bands.", "In our tests on oxides, the gap in r²SCAN with a U missed measured ones by 0.5 eV on average, and was about as often too wide as too narrow.", "r²SCAN+U can choose the wrong magnetic order, or give one to a crystal that really has none."], "caution": "Some of these results are doubtful; see the notes after them.", "structure": {"cell": {"a": 11.729, "b": 7.213, "c": 5.767, "beta": 103.47}, "sites": [["Ni", "4e", 0, 0.1113, 0.25], ["Au", "8f", 0.247, 0.363, 0.2502], ["In", "4e", 0, 0.6642, 0.25], ["O", "8f", 0.077, 0.3064, 0.1314], ["O", "8f", 0.084, 0.0788, 0.6315], ["O", "8f", 0.1781, 0.3863, 0.7213]], "relaxed_in": "r²SCAN+U (U = 2.4 eV on Ni)", "before_relaxation": {"source": "a calculated one from the Alexandria database", "space_group": "C2/c", "cell": {"a": 12.166, "b": 7.128, "c": 6.056, "beta": 106.85}, "sites": [["Ni", "4e", 0, 0.1143, 0.25], ["Au", "8f", 0.2478, 0.3649, 0.2581], ["In", "4e", 0, 0.6396, 0.25], ["O", "8f", 0.0738, 0.3364, 0.1368], ["O", "8f", 0.0813, 0.0963, 0.6224], ["O", "8f", 0.1965, 0.3825, 0.8201]]}}, "values": {"formation_energy_eV_per_atom": -0.813, "energy_above_hull_meV_per_atom": 59, "band_gap_eV": 0.81, "gap_is_direct": false, "least_direct_gap_eV": 0.88, "density_g_per_cm3": 9.29, "volume_Å3_per_atom": 11.86, "magnetic_order": "antiferromagnetic", "kind_of_order_is_decided_in_this_method": true, "net_moment_μB_per_formula_unit": 0.0, "formation_energy_with_spin_orbit_eV_per_atom": -0.83, "band_gap_with_spin_orbit_eV": 0.74, "dimensions_of_bonding": 3, "is_polar": false, "nearest_neighbours_Å": {"Ni–O": 1.88, "Au–O": 1.97, "In–O": 2.16}, "neighbours": {"Ni": "6 O (2 at 1.88, 2 at 1.91 and 2 at 2.20 Å) [NiO₆ octahedron, uneven bonds, angles 73 to 108°]", "Au": "4 O (1 at 1.97, 1 at 1.98 and 2 at 1.99 Å) [AuO₄ square, angles 77 to 103°]", "In": "8 O (6 at 2.16 to 2.28 and 2 at 2.87 Å)", "O1": "1 Ni at 1.88 Å, 1 Au at 1.99 Å and 2 In at 2.18 and 2.87 Å", "O2": "2 Ni at 1.91 and 2.20 Å, 1 Au at 1.98 Å and 1 In at 2.28 Å", "O3": "2 Au at 1.97 and 1.99 Å and 1 In at 2.16 Å"}, "shortest_distances_of_other_pairs_Å": {"Ni–In": 3.23, "Au–In": 3.3, "Au–Au": 3.3, "Ni–Ni": 3.3, "Ni–Au": 3.42, "In–In": 3.73}, "lowest_mixture_of_other_formulas": [{"formula": "Au3InO6", "space_group": "C2/m", "share_of_atoms": 0.667, "formation_energy_eV_per_atom": -0.691, "structure_is_from": "our own calculations"}, {"formula": "Ni7O8", "space_group": "Fm-3m", "share_of_atoms": 0.214, "formation_energy_eV_per_atom": -1.166, "structure_is_from": "our own calculations"}, {"formula": "In2O3", "space_group": "Ia-3", "share_of_atoms": 0.083, "formation_energy_eV_per_atom": -1.94, "structure_is_from": "the Materials Project"}, {"formula": "O2", "share_of_atoms": 0.036}], "energy_above_that_mixture_meV_per_atom": 59}, "notes_on_the_results": {"notes": ["The crystal's relaxation moved far from the starting structure.", "Through its 6 O, Ni shares edges with 2 Ni and 4 In, and corners with 6 Au. Through its 4 O, Au shares edges with 2 In, and corners with 3 Ni, 2 Au (Au–O–Au 131°) and 1 In. Through its 8 O, In shares edges with 4 Ni, 4 Au and 2 In, and corners with 2 Au.", "The formation energy is relative to Ni's fitted energy, fcc Au, tetragonal In and O₂'s fitted energy.", "Occupations of the d shells' natural orbitals, out of 1 for each spin, with U = 2.4 eV on Ni: Ni, majority 1.00, 0.99 × 3, 0.63 and minority 1.00, 0.99 × 2, 0.36, 0.21.", "The electrons with a U may settle in several states, and this is the lowest that a search found in this cell."]}, "run_times": {"relaxation_and_ground_state": ["The learned potential PET-OMat, first guess at the structure, which DFT may not use (20 atoms): 10 s on 4 vCPUs (AMD EPYC).", "Our DFT code, r²SCAN+U single point, 7 runs: from 16 s (20 atoms, 80 k-points, light settings) to 30 s (20 atoms, 48 k-points, spin-polarised) on 4 vCPUs (AMD EPYC), summing to 2.8 min.", "Our DFT code, r²SCAN+U single point, 16 runs (spin-polarised): from 12 s (20 atoms, 96 k-points, light settings) to 63 s (40 atoms, 90 k-points) on 16 vCPUs (AMD EPYC), summing to 7.2 min.", "Our DFT code, r²SCAN+U search for the lowest filling of the orbitals, 3 runs (spin-polarised, light settings): from 20 s (20 atoms, 8 k-points) to 25 s (40 atoms, 6 k-points) on 4 vCPUs (AMD EPYC), summing to 67 s.", "Our DFT code, r²SCAN+U relaxation, 4 runs (spin-polarised): from 29 s (20 atoms, 80 k-points, 2 steps) to 72 s (20 atoms, 180 k-points, 10 steps) on 16 vCPUs (AMD EPYC), summing to 3.3 min.", "Our DFT code, r²SCAN+U single point with band energies, 4 runs (40 atoms, spin-polarised): from 24 s (30 k-points, bands at 14 k-points) to 93 s (90 k-points, bands at 86 k-points) on 16 vCPUs (AMD EPYC), summing to 3.6 min.", "Our DFT code, r²SCAN+U+SOC single point with band energies (40 atoms, 30 k-points, bands at 14 k-points): 11 min on 16 vCPUs (AMD EPYC).", "Together these used 7.0 vCPU-hours."]}}